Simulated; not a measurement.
{"material": "amorphous SiO₂/largely crystalline HfO₂ with an oxide layer of 50% Pb and 50% Sr", "family": "dipole layers between amorphous silica and largely crystalline hafnia", "design": {"dopant": "Sr", "codopant": "Pb", "share": 50}, "added_cations_1e14_per_cm2": {"Pb": 3.63, "Sr": 3.63}, "method": "Learned potentials made this structure. NEP89 quenched the two films, and PET-MAD relaxed them, and then, with every mass set to 25 u, melted the middle of the stack at 5000 K, held it at 3200 K for 4.5 ps, cooled it to 1400 K in 9 ps and then to 100 K, and relaxed it. r²SCAN at 500 eV (PAW, Γ point, dipole correction) then relaxed it for up to 12 steps, towards 0.12 eV/Å. Atoms tagged 0 stayed where the potentials put them, and those tagged 2 moved as one body. The undoped stacks' and crystalline oxides' values were calculated beforehand in the DFT code, with the same PAW files. A threshold shift is the vacuum step of a blank, which is the same stack with a layer of HfO₂, less this stack's.", "check_against_measurements": "This method missed its check: for six elements, differences between mean shifts were 0.32 V off, where 0.25 was allowed and predicting no change gives 0.44. That supports a large change's direction, and not its size. The other quantities are unchecked. No measured shift was compared for Pb. Measured with Sr alone, in other stacks: the most negative of five caps of unknown dose (Kirsch et al., Applied Physics Letters, 2008), whose shifts were 0.25 to 0.6 V in size (Sivasubramani et al., VLSI Symposium 2007).", "limits": "There is no silicon channel, gate metal or fixed charge, and the layer was put at the interface by hand. The potentials have no explicit long-range electrostatics. PET-MAD's energies favour large dipoles more than r²SCAN's do, so it probably exaggerates differences between layers. The slab's free faces can set its gap. The melt's height is fixed by an assumed volume for each oxide, which the added thickness mostly repeats.", "note": "This is one small glass. Its step scatters from glass to glass by 0.6 to 1.2 V, depending on the layer, so only the mean of many is a prediction. A state's shares are as the DFT code divides it among the atoms, and another division would give other shares.", "zero_of_the_shifts": "The blank only adds HfO₂ to HfO₂, which should shift nothing, yet its vacuum step lies 0.26 ± 0.05 V from that of the stack with no layer, for an unknown cause. So the zero of these shifts is unsure by about that much, and those from the blank were mostly more negative than the measured ones.", "threshold_shift_of_all_cells_V": {"mean": -1.064, "standard_error": 0.081, "cells": 126, "mean_from_the_stack_with_no_layer": -0.791}, "r2SCAN": {"vacuum_step_hafnia_less_silica_eV": 0.83, "slab_gap_eV": 1.633, "highest_filled_state_shares": {"O": 0.76, "Si": 0.01, "Hf": 0.04, "Sr": 0.01, "Pb": 0.18}, "lowest_empty_state_shares": {"O": 0.39, "Si": 0.05, "Hf": 0.0, "Sr": 0.0, "Pb": 0.56}, "threshold_shift_V": -2.736, "largest_force_left_eV_per_angstrom": 0.075, "dopants": {"Pb": {"effective_coordination_number": 3.97, "oxygen_bond_angstrom": 2.419, "share_of_its_oxygens_on_Si": 0.65, "share_of_its_oxygens_on_Hf": 0.53}, "Sr": {"effective_coordination_number": 5.25, "oxygen_bond_angstrom": 2.547, "share_of_its_oxygens_on_Si": 0.57, "share_of_its_oxygens_on_Hf": 0.57}}, "Si_O_Si_bridges": 42, "oxygens_on_one_Si": 13, "O_O_bonds": 0}, "structure_from_the_learned_potentials": {"cell_angstrom": [10.5, 10.5, 30.0], "elements": "O O O O O Si O Si O O O O Si O Si O Si O Si O O O O Si O Si Si Si O Si O O O Si O Si Si O Si Si O O Si O O Si O Si O O O O O O O Si Si O O O O Si O O O O O O Si O O Si O Hf O O O O Hf Hf O O Hf O O Hf O O Hf O Hf O O O O O Hf O Hf O O O O O O O Hf O O O Hf Hf Hf O O Hf O Hf Hf O O O Hf Hf Hf O O O O O O Hf Hf Hf O O Hf O O O O O O Hf Sr O O Pb O Pb Pb O Sr O Sr O Pb O Sr O", "tags": "0001011101010110011000000001011011100000001011011100110001011111101111011222212112112211212122221211222212212112211212122211112221121112111112121111111111111111", "positions_angstrom": [[1.98, 3.914, 8.2], [7.871, 2.614, 8.318], [5.545, 5.747, 6.822], [6.053, 5.164, 10.558], [4.013, 0.08, 6.241], [3.79, 0.932, 14.192], [3.494, 5.596, 10.192], [2.19, 5.584, 11.128], [9.98, 6.447, 5.44], [7.624, 5.268, 12.786], [4.756, 4.007, 8.589], [1.621, 5.489, 17.012], [0.583, 4.335, 8.929], [8.082, 9.273, 10.013], [2.815, 8.522, 11.98], [0.914, 9.46, 9.179], [7.845, 2.907, 6.702], [2.299, 4.511, 12.327], [2.013, 0.002, 9.838], [8.814, 4.104, 6.181], [8.344, 1.584, 5.867], [6.611, 7.559, 8.499], [1.002, 4.284, 5.786], [5.262, 9.753, 6.858], [1.362, 9.98, 6.665], [8.335, 0.04, 6.389], [10.143, 5.045, 6.28], [7.992, 0.022, 11.105], [5.351, 8.254, 6.234], [3.636, 3.56, 12.671], [9.006, 10.193, 12.298], [2.798, 0.661, 8.493], [3.052, 2.121, 13.235], [5.558, 9.261, 12.449], [4.189, 8.206, 12.716], [9.176, 7.733, 6.078], [5.084, 4.227, 7.02], [10.095, 8.07, 7.375], [2.203, 3.553, 6.612], [0.196, 9.522, 7.73], [6.27, 3.27, 6.452], [4.989, 9.603, 8.445], [5.56, 5.598, 17.808], [9.394, 0.018, 7.644], [8.485, 1.452, 10.504], [4.681, 4.501, 10.121], [2.123, 1.965, 6.307], [1.339, 9.496, 14.493], [6.436, 0.135, 11.549], [4.283, 3.288, 11.146], [6.756, 10.362, 6.729], [8.835, 9.25, 5.46], [1.301, 8.266, 15.486], [5.828, 8.339, 10.995], [10.26, 2.956, 9.102], [2.582, 0.539, 6.894], [6.294, 7.138, 6.951], [3.033, 9.501, 10.662], [7.734, 7.048, 6.27], [1.659, 9.242, 12.865], [8.416, 4.11, 10.499], [7.528, 5.292, 11.238], [4.582, 4.328, 13.663], [1.99, 7.141, 11.559], [1.33, 1.036, 10.802], [10.331, 5.324, 7.882], [2.557, 0.06, 14.884], [0.844, 5.208, 10.276], [8.744, 2.795, 9.648], [4.683, 0.038, 13.181], [3.7, 4.014, 6.203], [7.014, 7.971, 9.995], [9.719, 7.741, 13.484], [1.83, 7.361, 23.032], [5.328, 0.678, 24.56], [0.08, 0.991, 22.734], [5.327, 3.485, 24.498], [1.749, 4.468, 19.48], [8.831, 2.111, 23.028], [5.348, 1.095, 19.172], [0.136, 7.056, 18.902], [1.828, 0.678, 24.555], [3.232, 3.279, 20.227], [6.36, 0.07, 20.456], [5.332, 8.738, 24.506], [5.331, 7.362, 23.037], [3.721, 0.04, 19.758], [1.024, 10.032, 19.669], [3.581, 10.027, 24.132], [1.93, 7.556, 20.883], [0.082, 10.029, 24.13], [5.772, 10.365, 17.613], [3.58, 0.992, 22.74], [8.83, 5.926, 24.558], [5.325, 5.924, 24.56], [7.084, 8.77, 22.555], [0.536, 3.8, 17.842], [0.08, 6.244, 22.738], [6.862, 8.767, 16.968], [8.856, 4.687, 20.249], [1.828, 5.925, 24.553], [3.58, 6.245, 22.738], [1.826, 3.485, 24.493], [7.079, 6.246, 22.745], [4.11, 5.402, 18.583], [3.573, 3.515, 22.543], [0.077, 4.774, 24.122], [8.798, 7.402, 20.889], [0.08, 8.765, 22.552], [3.136, 8.081, 18.552], [10.421, 1.134, 20.342], [3.576, 4.775, 24.124], [5.329, 2.11, 23.031], [8.712, 2.117, 20.944], [6.904, 2.397, 18.679], [7.081, 10.028, 24.136], [5.246, 2.679, 20.78], [1.829, 2.11, 23.024], [7.295, 8.912, 20.486], [1.833, 8.736, 24.501], [8.829, 3.486, 24.496], [0.075, 3.516, 22.539], [2.195, 6.356, 18.641], [8.549, 9.159, 14.267], [0.083, 8.443, 20.385], [10.472, 2.034, 18.652], [7.078, 3.519, 22.545], [7.08, 0.996, 22.746], [8.832, 8.737, 24.51], [8.139, 7.693, 15.673], [5.772, 4.516, 16.593], [7.078, 4.776, 24.129], [7.318, 3.444, 20.306], [3.646, 8.721, 20.351], [9.128, 9.959, 20.464], [8.835, 0.679, 24.557], [8.717, 6.099, 18.973], [1.808, 2.06, 20.894], [5.418, 7.87, 20.797], [5.698, 7.069, 17.016], [4.555, 1.669, 15.378], [3.589, 8.768, 22.55], [3.694, 2.371, 18.558], [8.831, 7.364, 23.038], [2.192, 0.506, 17.657], [7.764, 8.151, 18.605], [8.006, 6.768, 10.583], [3.464, 3.808, 16.032], [9.385, 4.899, 17.503], [0.264, 1.456, 12.736], [10.332, 6.503, 15.296], [6.734, 5.371, 18.955], [6.198, 6.05, 14.51], [6.702, 8.731, 13.466], [10.097, 7.971, 11.254], [7.742, 10.25, 15.774], [5.194, 0.913, 9.59], [10.454, 10.354, 14.457], [6.777, 1.953, 16.318], [1.428, 2.709, 16.511]]}, "structure_after_r2SCAN": {"cell_angstrom": [10.5, 10.5, 30.0], "elements": "O O O O O Si O Si O O O O Si O Si O Si O Si O O O O Si O Si Si Si O Si O O O Si O Si Si O Si Si O O Si O O Si O Si O O O O O O O Si Si O O O O Si O O O O O O Si O O Si O Hf O O O O Hf Hf O O Hf O O Hf O O Hf O Hf O O O O O Hf O Hf O O O O O O O Hf O O O Hf Hf Hf O O Hf O Hf Hf O O O Hf Hf Hf O O O O O O Hf Hf Hf O O Hf O O O O O O Hf Sr O O Pb O Pb Pb O Sr O Sr O Pb O Sr O", "tags": "0001011101010110011000000001011011100000001011011100110001011111101111011222212112112211212122221211222212212112211212122211112221121112111112121111111111111111", "positions_angstrom": [[1.98, 3.914, 8.2], [7.871, 2.614, 8.318], [5.545, 5.747, 6.822], [6.101, 5.216, 10.495], [4.013, 0.08, 6.241], [3.956, 0.945, 14.082], [3.529, 5.599, 10.164], [2.231, 5.582, 11.105], [9.98, 6.447, 5.44], [7.672, 5.255, 12.752], [4.756, 4.007, 8.589], [1.966, 5.515, 16.872], [0.583, 4.335, 8.929], [8.165, 9.25, 9.949], [2.938, 8.496, 11.96], [0.914, 9.46, 9.179], [7.845, 2.907, 6.702], [2.33, 4.482, 12.274], [2.04, -0.022, 9.835], [8.814, 4.104, 6.181], [8.344, 1.584, 5.867], [6.611, 7.559, 8.499], [1.002, 4.284, 5.786], [5.262, 9.753, 6.858], [1.362, 9.98, 6.665], [8.335, 0.04, 6.389], [10.143, 5.045, 6.28], [8.114, -0.013, 11.061], [5.351, 8.254, 6.234], [3.701, 3.6, 12.664], [9.161, 10.149, 12.212], [2.798, 0.661, 8.493], [3.154, 2.134, 13.187], [5.668, 9.223, 12.423], [4.317, 8.132, 12.669], [9.176, 7.733, 6.078], [5.084, 4.227, 7.02], [10.095, 8.07, 7.375], [2.203, 3.553, 6.612], [0.196, 9.522, 7.73], [6.27, 3.27, 6.452], [4.989, 9.603, 8.445], [5.882, 5.618, 17.726], [9.394, 0.018, 7.644], [8.551, 1.423, 10.458], [4.729, 4.523, 10.113], [2.123, 1.965, 6.307], [1.52, 9.542, 14.469], [6.583, 0.1, 11.555], [4.373, 3.319, 11.149], [6.756, 10.362, 6.729], [8.835, 9.25, 5.46], [1.465, 8.352, 15.502], [5.914, 8.352, 10.951], [10.26, 2.956, 9.102], [2.582, 0.539, 6.894], [6.294, 7.138, 6.951], [3.092, 9.461, 10.604], [7.734, 7.048, 6.27], [1.841, 9.249, 12.859], [8.427, 4.096, 10.484], [7.565, 5.298, 11.208], [4.616, 4.426, 13.627], [2.072, 7.135, 11.549], [1.415, 1.026, 10.816], [10.331, 5.324, 7.882], [2.754, 0.095, 14.842], [0.871, 5.232, 10.255], [8.752, 2.784, 9.643], [4.692, 0.003, 12.974], [3.7, 4.014, 6.203], [7.098, 7.962, 9.965], [9.949, 7.741, 13.405], [2.202, 7.373, 22.852], [5.699, 0.69, 24.379], [0.451, 1.004, 22.553], [5.698, 3.498, 24.317], [2.068, 4.483, 19.317], [9.202, 2.123, 22.847], [5.681, 1.132, 19.008], [0.473, 7.109, 18.712], [2.199, 0.691, 24.374], [3.587, 3.336, 20.064], [6.702, 0.103, 20.272], [5.703, 8.751, 24.325], [5.702, 7.374, 22.856], [4.063, 0.056, 19.573], [1.388, 10.045, 19.524], [3.952, 10.039, 23.951], [2.293, 7.544, 20.684], [0.453, 10.041, 23.949], [6.05, 10.427, 17.426], [3.951, 1.005, 22.559], [9.202, 5.938, 24.377], [5.697, 5.937, 24.379], [7.455, 8.782, 22.374], [0.827, 3.832, 17.704], [0.451, 6.257, 22.557], [7.12, 8.791, 16.866], [9.244, 4.679, 20.037], [2.2, 5.937, 24.372], [3.951, 6.258, 22.557], [2.198, 3.498, 24.312], [7.451, 6.258, 22.564], [4.439, 5.372, 18.502], [3.945, 3.527, 22.362], [0.449, 4.787, 23.941], [9.156, 7.406, 20.698], [0.451, 8.778, 22.371], [3.515, 8.073, 18.385], [10.79, 1.153, 20.202], [3.947, 4.787, 23.943], [5.7, 2.123, 22.85], [9.072, 2.126, 20.757], [7.252, 2.422, 18.497], [7.452, 10.04, 23.955], [5.604, 2.702, 20.588], [2.2, 2.122, 22.843], [7.654, 8.962, 20.332], [2.204, 8.749, 24.32], [9.2, 3.499, 24.316], [0.446, 3.528, 22.358], [2.51, 6.391, 18.526], [8.74, 9.127, 14.179], [0.438, 8.466, 20.228], [10.848, 2.044, 18.508], [7.449, 3.532, 22.364], [7.451, 1.008, 22.565], [9.203, 8.75, 24.329], [8.333, 7.68, 15.554], [6.116, 4.569, 16.49], [7.449, 4.788, 23.948], [7.685, 3.45, 20.137], [4.014, 8.739, 20.181], [9.488, 9.976, 20.317], [9.206, 0.692, 24.376], [9.047, 6.142, 18.84], [2.185, 2.085, 20.712], [5.786, 7.894, 20.613], [5.957, 7.101, 16.958], [4.876, 1.644, 15.158], [3.96, 8.781, 22.369], [4.02, 2.41, 18.372], [9.202, 7.377, 22.857], [2.499, 0.508, 17.566], [8.086, 8.195, 18.448], [8.077, 6.757, 10.546], [3.756, 3.782, 16.084], [9.715, 4.98, 17.313], [0.412, 1.526, 12.773], [10.614, 6.498, 15.284], [7.072, 5.413, 18.848], [6.311, 6.104, 14.503], [6.813, 8.733, 13.45], [10.204, 7.945, 11.2], [8.05, 10.268, 15.666], [5.135, 0.804, 9.774], [10.637, 10.395, 14.372], [7.086, 1.988, 16.152], [1.654, 2.772, 16.315]]}, "run_times": ["melt and quench of 2 cells with the learned potential PET-MAD, 64 runs (160 atoms): 3,573 to 6,079 s each on 4 vCPUs (AMD EPYC, Intel Xeon).", "r²SCAN relaxation, 128 runs (160 atoms): 104 to 586 s each on 16 vCPUs (AMD EPYC, Intel Xeon).", "HSE06 single point, 4 runs (160 atoms): 405 to 635 s each on 16 vCPUs (AMD EPYC)."]}